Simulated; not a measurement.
{"formula": "Ir2Se3", "space_group": "R-3c", "property": "Seebeck coefficient against doping and temperature", "of": {"carriers": "electrons"}, "method": {"name": "Boltzmann equation at a constant relaxation time, on HSE06's bands with spin–orbit coupling, as our own script fitted them to its levels and r²SCAN's", "program": "The DFT code and BoltzTraP2 26.3.1", "known_error": "In our tests on 16 doped crystals with gaps under 1 eV in r²SCAN, it missed 66 measured coefficients by 20 μV/K in the median, and nine in ten by under 70."}, "notes": ["BoltzTraP2 interpolated the bands from 263 k-points that symmetry leaves distinct, and misses further points near the edges by about 2 meV.", "Each mass is that of one parabolic band with as many electrons and the same conductivity or Seebeck coefficient. Those are of the electrons alone, and count the undoped crystal's own among them.", "The values without an axis are for grains of all orientations side by side.", "While one sign of carrier conducts, the coefficient depends on how the relaxation time changes with energy, and not on its length. The second set of values has scattering in proportion to the density of states, which in doped crystals missed measurements by more, nearly always falling short, and sometimes had the wrong sign.", "Doping only moves the Fermi level in the static crystal's bands, which is crude at 10²¹ per cm³. Phonon drag and polarons are left out, and whether the crystal can be so doped or so heated isn't calculated."], "caution": "Some of these results are doubtful; see the notes after them.", "structure": {"cell": {"a": 6.32, "c": 16.554}, "sites": [["Ir", "12c", 0, 0, 0.1485], ["Se", "18e", 0.2967, 0, 0.25]], "relaxed_in": "r²SCAN", "starting_structure": "a calculated one from the Alexandria database"}, "values": {"net_doping_per_cm3": [1e+18, 1e+19, 1e+20, 1e+21], "seebeck_coefficient_microvolt_per_K": {"300 K": [-642, -444, -248, -88], "600 K": [-732, -534, -337, -158], "900 K": [-622, -586, -391, -202]}, "seebeck_coefficient_with_scattering_by_density_of_states_microvolt_per_K": {"300 K": [-602, -404, -210, -35], "600 K": [-672, -475, -278, -95], "900 K": [63, -509, -330, -146]}, "seebeck_coefficient_by_axis_microvolt_per_K": {"a": {"300 K": [-644, -446, -250, -87], "600 K": [-733, -535, -338, -158], "900 K": [-620, -589, -394, -206]}, "c": {"300 K": [-639, -441, -245, -88], "600 K": [-730, -532, -335, -157], "900 K": [-624, -582, -387, -197]}}, "conductivity_over_relaxation_time_1e18_per_ohm_m_s": {"300 K": [0.025, 0.25, 2.5, 24], "600 K": [0.023, 0.23, 2.3, 21], "900 K": [0.024, 0.21, 2.0, 19]}, "conductivity_over_relaxation_time_by_axis_1e18_per_ohm_m_s": {"a": {"300 K": [0.021, 0.21, 2.1, 20], "600 K": [0.02, 0.2, 2.0, 18], "900 K": [0.021, 0.18, 1.8, 17]}, "c": {"300 K": [0.032, 0.32, 3.2, 30], "600 K": [0.03, 0.3, 2.9, 27], "900 K": [0.031, 0.26, 2.6, 24]}}, "undoped_seebeck_coefficient_microvolt_per_K": {"600 K": 293, "900 K": 164}, "undoped_seebeck_coefficient_with_scattering_by_density_of_states_microvolt_per_K": {"600 K": 838, "900 K": 537}, "undoped_seebeck_coefficient_by_axis_microvolt_per_K": {"a": {"600 K": 316, "900 K": 172}, "c": {"600 K": 259, "900 K": 152}}, "undoped_conductivity_over_relaxation_time_1e18_per_ohm_m_s": {"600 K": 0.00023, "900 K": 0.015}, "undoped_conductivity_over_relaxation_time_by_axis_1e18_per_ohm_m_s": {"a": {"600 K": 0.0002, "900 K": 0.013}, "c": {"600 K": 0.00028, "900 K": 0.018}}, "undoped_carriers_of_each_sign_per_cm3": {"600 K": 3300000000000000.0, "900 K": 2.6e+17}, "fermi_level_above_the_conduction_band_bottom_eV": {"300 K": [-0.13, -0.07, 0.0, 0.11], "600 K": [-0.31, -0.19, -0.07, 0.08], "900 K": [-0.52, -0.34, -0.16, 0.04]}, "conductivity_mass_in_electron_masses": {"300 K": [1.1, 1.1, 1.1, 1.2], "600 K": [1.2, 1.2, 1.2, 1.3], "900 K": [1.4, 1.4, 1.4, 1.5]}, "seebeck_mass_in_electron_masses": {"300 K": [3.2, 3.2, 3.1, 3.1], "600 K": [3.2, 3.2, 3.2, 3.3], "900 K": [3.2, 3.2, 3.2, 3.3]}, "highest_power_factor_over_relaxation_time_1e10_W_per_m_K2_s": {"300 K": 19, "600 K": 53, "900 K": 78}, "doping_at_that_power_factor_per_cm3": {"300 K": 4e+20, "600 K": 1e+21, "900 K": 1e+21}, "seebeck_coefficient_at_that_power_factor_microvolt_per_K": {"300 K": -142, "600 K": -158, "900 K": -202}, "gap_of_these_bands_eV": 1.07}, "ground_state": {"method": "r²SCAN", "program": "dft", "energy_above_hull_meV_per_atom": 47, "magnetic_order": "none"}, "notes_on_the_results": {"notes": ["The bands are r²SCAN's, corrected by a fit to HSE06's own levels at 47 k-points. Near the edges the fit misses a point that is left out of it by about 8 meV, on average.", "The bands have a gap of 1.07 eV, against a gap of 0.54 eV in r²SCAN with spin–orbit coupling.", "Within 0.3 eV of their bottom, the conduction bands have minima at the zone-boundary point k = (0, 0.5, 1) (3 valleys), at Γ (one valley, 0.25 eV higher), at a point near k = (0.19, 0.4, 1) (6 valleys, 0.26 eV higher) and at a point near k = (0, 0.5, 0.58) (6 valleys, 0.29 eV higher). Here k is in the reciprocal axes of the conventional cell. Near the conduction band's bottom the fit misses one of HSE06's own levels by 26 meV, so a valley there may be only the fit's, and the electrons' masses and coefficients may be well off. Valleys with a barrier of under 15 meV between them count as one.", "The undoped crystal's own electrons and holes change the coefficient by 10 μV/K or more up to 10¹⁸ per cm³ at 900 K, and the second set's often at heavier doping and lower temperature too. Those values hang on the gap, and on giving electrons and holes the same relaxation time.", "The undoped values hang on the gap, and the coefficient above all on the assumption that electrons and holes have the same relaxation time. At 600 K they hold only for a perfect crystal, since a real one's defects can outnumber so few carriers. At 600 K the coefficient can be tens of μV/K off, since the sums count no state over 18 kT from the Fermi level. At 300 K the gap is too wide for the sums to give them.", "The highest power factor is sought among the dopings of 10¹⁷ to 10²¹ per cm³ that give the coefficient the carriers' own sign, and leave the Fermi level within 0.5 eV of the gap. At 600 and 900 K it is still rising at one of those limits.", "The remaining notes are on the crystal's structure and ground state.", "At its size, the gap in r²SCAN is typically 20 to 40% too narrow, by our tests, and can be under half the real one."]}, "run_times": {"this_property": ["r²SCAN+SOC single point with band energies, 7 runs (10 atoms, 100 k-points): from 10 s (bands at 5 k-points) to 51 s (bands at 85 k-points) on 16 vCPUs (Intel Xeon), summing to 3.5 min.", "Gaussian-process model of a hybrid's correction to the bands, 4 runs: 1 to 3 s each on 4 vCPUs (Intel Xeon), summing to 8 s.", "HSE06+SOC single point with band energies, 4 runs (10 atoms, 25 k-points, light settings): from 3.0 min to 4.0 min (both of those: bands at 9 k-points) on 16 vCPUs (Intel Xeon), summing to 14 min.", "BoltzTraP2, band interpolation and Boltzmann transport (10 atoms, 8 bands, 263 irreducible k-points): 6 s on 4 vCPUs (Intel Xeon).", "BoltzTraP2, band interpolation and search for valleys (10 atoms, 8 bands, 263 irreducible k-points): 3 s on 4 vCPUs (Intel Xeon).", "Together these used 4.6 vCPU-hours."]}}